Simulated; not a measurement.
{"formula": "TiAs2Te6", "space_group": "C2/m", "property": "orbital make-up of the electronic states", "method": {"name": "r²SCAN+rVV10, with Löwdin's projections of the states", "program": "our DFT code", "known_error": "In our tests on 61 crystals, our DFT code and VASP agreed within 0.05 eV on a centre and 1 point on a share nine times in ten, but another choice of orbitals often changes a share by 10 to 60% of itself, and typically moves a centre by 0.1 eV, or by 0.3 for an early metal's d and 0.7 for a metal's p."}, "notes": ["Our DFT code projects the states on free atoms' orbitals, made orthogonal by Löwdin's method, and our own script averages over energy, so counts and shares are approximate.", "A shell's centre is the mean energy of the middle 80% of its filled states, over all its element's atoms, and its marks are the means around their 10% and 90% points. Its count includes its share of the bonds, so a formally empty shell has one too.", "Energies are from the Fermi level, and states are counted down to −17 eV. A shell may have gaps between its marks, so its centre is a mean and needn't be a level. Weight in a distant band can pull a mark far out, and the centre too.", "Densities of states are of both spins, and are converged to about 5%, except beside narrow peaks and in dips. Those at the Fermi level are averaged over about 0.1 eV, so beside a steep edge they take in its tail.", "The rest of the states lies in shells that aren't named, such as most elements' outer s, or in no orbital, as between the atoms. Most metals' empty p shells aren't projected on, so their neighbours' counts and shares take in part of that weight.", "These states are calculated without spin–orbit coupling, which would split Te 5p."], "structure": {"cell": {"a": 14.411, "b": 3.766, "c": 9.519, "beta": 101.78}, "sites": [["Ti", "2a", 0, 0, 0], ["As", "4i", 0.3297, 0, 0.6628], ["Te", "4i", 0.0157, 0, 0.2958], ["Te", "4i", 0.3168, 0, 0.3587], ["Te", "4i", 0.3579, 0, 0.9728]], "relaxed_in": "r²SCAN+rVV10", "starting_structure": "a calculated one from the Alexandria database"}, "values": {"filled_shells": {"Ti 3d": {"electrons_per_atom": 2.8, "centre_eV": -1.85, "lower_mark_eV": -5.4, "upper_mark_eV": -0.5}, "As 4s": {"electrons_per_atom": 1.9, "centre_eV": -10.7, "lower_mark_eV": -13.6, "upper_mark_eV": -3.5}, "As 4p": {"electrons_per_atom": 3.1, "centre_eV": -4.17, "lower_mark_eV": -9.8, "upper_mark_eV": -1.6}, "Te 5s": {"electrons_per_atom": 1.9, "centre_eV": -10.82, "lower_mark_eV": -12.6, "upper_mark_eV": -6.9}, "Te 5p": {"electrons_per_atom": 4.2, "centre_eV": -2.43, "lower_mark_eV": -5.4, "upper_mark_eV": -0.5}}, "states_at_the_fermi_level_per_eV_per_atom": 0.45, "mean_states_per_eV_per_atom_in_ranges_from_the_fermi_level": {"−1.5 to 0 eV": 0.79, "−0.3 to 0 eV": 0.63, "0 to 0.3 eV": 0.41, "0 to 1.5 eV": 0.45}, "shares_at_the_fermi_level_percent": {"Te 5p": 76, "Ti 3d": 11, "As 4s": 5, "As 4p": 4, "Te 5s": 1, "the rest": 2}, "states_at_the_fermi_level_per_eV_per_atom_of_its_element": {"Ti 3d": 0.45, "As 4s": 0.096, "As 4p": 0.086, "Te 5s": 0.008, "Te 5p": 0.52}}, "ground_state": {"method": "r²SCAN+rVV10", "program": "our DFT code", "energy_above_hull_meV_per_atom": 71, "magnetic_order": "none"}, "notes_on_the_results": {"notes": ["Within 1.5 eV of the Fermi level the density of states, per eV and atom and averaged over about 0.1 eV, is highest (0.95) at −1.45 eV. Within 1.5 eV of the Fermi level it is lowest (0.13) at +0.70 eV."]}, "run_times": {"this_property": ["Our DFT code, r²SCAN+rVV10 single point with density of states (9 atoms, 400 k-points, 2,268-point k-mesh for the density of states): 77 s on 16 vCPUs (AMD EPYC)."]}}